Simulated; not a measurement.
{"material": "amorphous SiO₂/largely crystalline HfO₂ with an oxide layer of 75% Be and 25% Ta", "family": "dipole layers between amorphous silica and largely crystalline hafnia", "design": {"dopant": "Be", "codopant": "Ta", "share": 25}, "added_cations_1e14_per_cm2": {"Be": 5.44, "Ta": 1.81}, "method": "Learned potentials made this structure. NEP89 quenched the two films, and PET-MAD relaxed them, and then, with every mass set to 25 u, melted the middle of the stack at 5000 K, held it at 3200 K for 4.5 ps, cooled it to 1400 K in 9 ps and then to 100 K, and relaxed it. r²SCAN at 500 eV (PAW, Γ point, dipole correction) then relaxed it for up to 12 steps, towards 0.12 eV/Å. Atoms tagged 0 stayed where the potentials put them, and those tagged 2 moved as one body. The undoped stacks' and crystalline oxides' values were calculated beforehand in the DFT code, with the same PAW files. A threshold shift is the vacuum step of a blank, which is the same stack with a layer of HfO₂, less this stack's.", "check_against_measurements": "This method missed its check: for six elements, differences between mean shifts were 0.32 V off, where 0.25 was allowed and predicting no change gives 0.44. That supports a large change's direction, and not its size. The other quantities are unchecked. No measured shift was compared for Be.", "limits": "There is no silicon channel, gate metal or fixed charge, and the layer was put at the interface by hand. The potentials have no explicit long-range electrostatics. PET-MAD's energies favour large dipoles more than r²SCAN's do, so it probably exaggerates differences between layers. The slab's free faces can set its gap. The melt's height is fixed by an assumed volume for each oxide, which the added thickness mostly repeats.", "note": "This is one small glass. Its step scatters from glass to glass by 0.6 to 1.2 V, depending on the layer, so only the mean of many is a prediction. A state's shares are as the DFT code divides it among the atoms, and another division would give other shares.", "zero_of_the_shifts": "The blank only adds HfO₂ to HfO₂, which should shift nothing, yet its vacuum step lies 0.26 ± 0.05 V from that of the stack with no layer, for an unknown cause. So the zero of these shifts is unsure by about that much, and those from the blank were mostly more negative than the measured ones.", "threshold_shift_of_all_cells_V": {"mean": 0.172, "standard_error": 0.075, "cells": 128, "mean_from_the_stack_with_no_layer": 0.437}, "r2SCAN": {"vacuum_step_hafnia_less_silica_eV": 0.409, "slab_gap_eV": 2.754, "highest_filled_state_shares": {"Si": 0.0, "O": 0.95, "Hf": 0.04, "Be": 0.01, "Ta": 0.01}, "lowest_empty_state_shares": {"Si": 0.47, "O": 0.53, "Hf": 0.0, "Be": 0.0, "Ta": 0.0}, "threshold_shift_V": -1.03, "largest_force_left_eV_per_angstrom": 0.076, "dopants": {"Be": {"effective_coordination_number": 3.2, "oxygen_bond_angstrom": 1.588, "share_of_its_oxygens_on_Si": 0.47, "share_of_its_oxygens_on_Hf": 0.63}, "Ta": {"effective_coordination_number": 4.77, "oxygen_bond_angstrom": 1.934, "share_of_its_oxygens_on_Si": 0.36, "share_of_its_oxygens_on_Hf": 0.73}}, "Si_O_Si_bridges": 40, "oxygens_on_one_Si": 15, "O_O_bonds": 0}, "structure_from_the_learned_potentials": {"cell_angstrom": [10.5, 10.5, 29.0], "elements": "Si O O Si Si O O O O Si O O O Si O Si O Si O O O O Si O Si Si Si Si O O Si O O O Si Si Si Si O O O O Si O O O Si O O O O O O O O Si O O O O O O O O O Si O Si O Si O Si O O O Hf O O Hf O Hf Hf Hf O O Hf Hf O Hf O O O Hf O Hf O O O O O Hf Hf O O Hf O Hf O O O O O O Hf Hf O O Hf O O O O O Hf O Hf O O O Hf O Hf O O O Hf Hf O O Hf O O O O O Be Ta O Be O O Be O Be Be Ta Be O O O O O O", "tags": "0111101011101010110111000111001100110100100001010011111111011110001000012122112121212112222112111121222122111121111221221211222222122112121121211111111111111111111", "positions_angstrom": [[6.169, 8.598, 8.827], [0.726, 2.505, 15.025], [9.918, 3.217, 9.999], [8.948, 10.156, 11.567], [7.527, 7.18, 16.204], [3.147, 6.063, 7.068], [1.654, 4.565, 10.719], [7.966, 6.501, 6.324], [5.49, 8.09, 10.165], [9.755, 6.037, 13.156], [10.182, 4.842, 14.172], [3.481, 0.656, 8.487], [5.981, 4.718, 13.743], [1.668, 5.991, 7.758], [4.617, 7.456, 12.477], [1.436, 3.488, 6.459], [2.549, 9.24, 12.788], [3.27, 0.176, 13.171], [7.749, 8.847, 9.018], [6.184, 7.497, 15.267], [5.052, 1.252, 10.504], [2.164, 6.854, 11.919], [9.06, 3.06, 6.804], [9.16, 4.525, 7.449], [2.323, 1.757, 8.675], [0.18, 4.067, 11.167], [7.141, 5.18, 12.578], [2.428, 5.951, 10.612], [2.502, 4.258, 5.446], [5.231, 5.897, 5.668], [8.846, 7.923, 9.624], [7.839, 3.851, 12.091], [0.892, 1.212, 9.197], [1.892, 6.64, 9.238], [5.147, 6.822, 11.103], [10.281, 3.226, 13.932], [6.396, 6.218, 6.812], [3.085, 7.722, 12.948], [6.425, 4.864, 7.749], [9.197, 1.808, 7.838], [8.139, 6.248, 13.276], [5.918, 7.503, 7.667], [6.14, 3.351, 7.172], [2.119, 2.193, 7.123], [5.834, 2.175, 8.241], [3.028, 2.71, 9.81], [3.899, 4.96, 6.095], [4.038, 5.844, 10.438], [10.445, 3.09, 5.864], [4.702, 3.563, 6.423], [4.565, 2.743, 14.886], [2.805, 1.19, 11.968], [9.989, 5.5, 11.608], [0.408, 3.098, 12.427], [6.494, 5.982, 11.32], [3.805, 2.14, 11.14], [4.388, 3.273, 12.162], [9.107, 0.634, 10.256], [7.493, 2.953, 6.289], [2.668, 0.722, 14.593], [10.135, 10.153, 12.611], [9.367, 8.499, 10.959], [8.931, 2.384, 13.996], [9.209, 6.753, 8.656], [0.376, 6.528, 6.837], [5.028, 0.92, 8.906], [7.469, 10.285, 12.106], [9.854, 1.72, 9.32], [5.696, 10.062, 8.406], [9.309, 6.097, 7.207], [1.32, 4.409, 7.818], [5.286, 3.148, 13.535], [7.321, 10.039, 21.737], [9.471, 0.321, 16.309], [2.067, 2.304, 23.502], [5.571, 3.675, 22.027], [8.987, 8.657, 19.861], [0.643, 9.374, 14.772], [3.823, 6.258, 23.13], [2.065, 8.477, 19.885], [2.071, 3.674, 22.029], [0.551, 7.51, 15.84], [9.07, 8.925, 22.03], [5.768, 6.11, 19.262], [5.573, 5.113, 23.553], [7.158, 2.148, 19.407], [0.093, 7.256, 19.434], [7.319, 7.513, 21.545], [0.323, 6.26, 23.13], [0.318, 7.512, 21.545], [9.07, 7.555, 23.503], [7.083, 0.295, 18.325], [2.511, 9.638, 18.305], [5.572, 10.363, 23.552], [1.855, 4.47, 17.79], [5.559, 3.49, 19.894], [9.024, 6.006, 19.177], [9.049, 3.273, 20.03], [2.068, 7.553, 23.505], [2.262, 8.389, 16.62], [2.07, 8.924, 22.031], [7.322, 6.26, 23.129], [3.815, 7.512, 21.546], [9.525, 0.814, 19.109], [0.321, 1.011, 23.127], [0.321, 10.038, 21.739], [0.419, 2.172, 19.495], [7.099, 5.597, 16.422], [2.039, 0.823, 19.49], [1.69, 6.044, 19.225], [0.317, 2.262, 21.543], [5.841, 8.846, 19.866], [7.576, 3.75, 18.188], [7.247, 7.391, 19.483], [8.84, 9.889, 17.981], [9.071, 10.363, 23.553], [3.814, 2.262, 21.544], [5.707, 4.566, 17.816], [0.322, 4.789, 21.74], [2.071, 10.362, 23.554], [2.124, 3.379, 19.899], [5.568, 2.305, 23.498], [3.755, 4.918, 18.517], [3.672, 6.672, 19.524], [2.074, 5.112, 23.554], [3.821, 1.011, 23.128], [9.068, 2.305, 23.499], [3.821, 4.788, 21.74], [5.568, 7.554, 23.501], [9.071, 3.676, 22.027], [2.752, 2.669, 17.328], [7.322, 1.011, 23.126], [3.82, 10.038, 21.74], [1.632, 0.445, 16.962], [4.518, 9.642, 15.866], [5.57, 8.926, 22.029], [3.874, 2.108, 19.345], [7.316, 2.264, 21.542], [4.633, 5.796, 16.259], [3.918, 1.414, 16.267], [9.072, 5.113, 23.553], [0.01, 8.4, 17.754], [7.322, 4.79, 21.737], [7.472, 8.122, 17.571], [5.487, 1.018, 20.019], [5.726, 10.293, 19.081], [0.614, 0.635, 15.481], [4.061, 7.942, 18.072], [0.21, 8.961, 13.359], [0.028, 3.696, 18.156], [0.08, 7.368, 13.56], [7.851, 2.643, 13.02], [4.849, 0.024, 13.138], [5.872, 5.854, 15.336], [6.236, 0.475, 12.748], [4.115, 7.876, 16.073], [9.009, 4.302, 18.767], [1.23, 5.783, 16.451], [4.163, 0.273, 18.125], [9.027, 7.378, 15.709], [3.036, 7.307, 14.498], [6.445, 2.028, 13.208], [5.23, 2.552, 17.583]]}, "structure_after_r2SCAN": {"cell_angstrom": [10.5, 10.5, 29.0], "elements": "Si O O Si Si O O O O Si O O O Si O Si O Si O O O O Si O Si Si Si Si O O Si O O O Si Si Si Si O O O O Si O O O Si O O O O O O O O Si O O O O O O O O O Si O Si O Si O Si O O O Hf O O Hf O Hf Hf Hf O O Hf Hf O Hf O O O Hf O Hf O O O O O Hf Hf O O Hf O Hf O O O O O O Hf Hf O O Hf O O O O O Hf O Hf O O O Hf O Hf O O O Hf Hf O O Hf O O O O O Be Ta O Be O O Be O Be Be Ta Be O O O O O O", "tags": "0111101011101010110111000111001100110100100001010011111111011110001000012122112121212112222112111121222122111121111221221211222222122112121121211111111111111111111", "positions_angstrom": [[6.169, 8.598, 8.827], [0.673, 2.287, 14.977], [9.886, 3.21, 9.975], [8.97, 10.123, 11.603], [7.518, 6.946, 16.256], [3.147, 6.063, 7.068], [1.61, 4.526, 10.651], [7.966, 6.501, 6.324], [5.522, 8.026, 10.16], [9.674, 5.868, 13.195], [10.092, 4.637, 14.17], [3.481, 0.656, 8.487], [5.932, 4.572, 13.773], [1.668, 5.991, 7.758], [4.583, 7.348, 12.473], [1.436, 3.488, 6.459], [2.552, 9.109, 12.766], [3.275, 0.037, 13.126], [7.749, 8.847, 9.018], [6.181, 7.289, 15.325], [5.061, 1.243, 10.498], [2.13, 6.738, 11.933], [9.06, 3.06, 6.804], [9.16, 4.525, 7.449], [2.323, 1.757, 8.675], [0.168, 4.008, 11.165], [7.059, 5.046, 12.583], [2.407, 5.901, 10.597], [2.502, 4.258, 5.446], [5.231, 5.897, 5.668], [8.853, 7.931, 9.618], [7.753, 3.736, 12.049], [0.892, 1.212, 9.197], [1.892, 6.64, 9.238], [5.129, 6.756, 11.091], [10.255, 3.028, 13.878], [6.396, 6.218, 6.812], [3.054, 7.593, 12.965], [6.425, 4.864, 7.749], [9.197, 1.808, 7.838], [8.065, 6.093, 13.298], [5.918, 7.503, 7.667], [6.14, 3.351, 7.172], [2.119, 2.193, 7.123], [5.834, 2.175, 8.241], [3.028, 2.685, 9.827], [3.899, 4.96, 6.095], [4.015, 5.802, 10.393], [10.445, 3.09, 5.864], [4.702, 3.563, 6.423], [4.55, 2.557, 14.944], [2.803, 1.031, 11.9], [9.939, 5.396, 11.634], [0.443, 3.003, 12.386], [6.438, 5.87, 11.328], [3.781, 2.064, 11.154], [4.307, 3.163, 12.233], [9.167, 0.62, 10.298], [7.493, 2.953, 6.289], [2.675, 0.583, 14.536], [10.1, 10.032, 12.714], [9.395, 8.5, 10.942], [8.918, 2.167, 13.829], [9.209, 6.753, 8.656], [0.376, 6.528, 6.837], [5.028, 0.92, 8.906], [7.464, 10.228, 12.068], [9.854, 1.72, 9.32], [5.696, 10.062, 8.406], [9.309, 6.097, 7.207], [1.32, 4.409, 7.818], [5.228, 3.007, 13.592], [7.334, 9.752, 21.792], [9.592, 0.122, 16.421], [2.08, 2.017, 23.558], [5.584, 3.388, 22.083], [8.999, 8.388, 19.915], [0.659, 9.15, 14.816], [3.836, 5.972, 23.186], [2.091, 8.212, 19.92], [2.084, 3.387, 22.085], [0.548, 7.257, 15.889], [9.083, 8.638, 22.085], [5.778, 5.855, 19.301], [5.586, 4.826, 23.609], [7.164, 1.9, 19.469], [0.107, 6.994, 19.491], [7.332, 7.226, 21.601], [0.336, 5.973, 23.186], [0.331, 7.225, 21.601], [9.084, 7.268, 23.559], [7.131, 0.046, 18.405], [2.549, 9.394, 18.348], [5.586, 10.076, 23.608], [1.858, 4.233, 17.837], [5.56, 3.23, 19.935], [9.042, 5.74, 19.239], [9.052, 2.988, 20.074], [2.081, 7.266, 23.561], [2.24, 8.102, 16.696], [2.083, 8.637, 22.087], [7.336, 5.973, 23.185], [3.828, 7.225, 21.602], [9.617, 0.499, 19.192], [0.334, 0.724, 23.183], [0.334, 9.751, 21.795], [0.434, 1.928, 19.556], [7.066, 5.365, 16.463], [2.045, 0.563, 19.492], [1.702, 5.79, 19.272], [0.33, 1.975, 21.599], [5.855, 8.577, 19.917], [7.574, 3.513, 18.253], [7.266, 7.116, 19.543], [8.883, 9.634, 18.053], [9.084, 10.076, 23.609], [3.827, 1.975, 21.6], [5.704, 4.305, 17.865], [0.336, 4.502, 21.796], [2.084, 10.075, 23.609], [2.146, 3.112, 19.947], [5.581, 2.018, 23.554], [3.762, 4.692, 18.536], [3.686, 6.44, 19.562], [2.087, 4.825, 23.61], [3.834, 0.724, 23.184], [9.081, 2.018, 23.555], [3.834, 4.501, 21.795], [5.582, 7.268, 23.557], [9.084, 3.389, 22.083], [2.736, 2.45, 17.357], [7.335, 0.724, 23.182], [3.833, 9.751, 21.795], [1.821, 0.196, 16.887], [4.446, 9.417, 15.877], [5.583, 8.639, 22.084], [3.891, 1.834, 19.406], [7.329, 1.977, 21.598], [4.588, 5.606, 16.261], [3.899, 1.168, 16.318], [9.085, 4.826, 23.609], [0.0, 8.129, 17.798], [7.335, 4.504, 21.793], [7.488, 7.862, 17.635], [5.506, 0.753, 20.086], [5.772, 10.03, 19.158], [0.674, 0.42, 15.487], [4.083, 7.71, 18.098], [0.102, 8.778, 13.441], [0.034, 3.455, 18.221], [0.0, 7.198, 13.576], [7.787, 2.515, 12.948], [4.852, -0.122, 13.084], [5.853, 5.66, 15.386], [6.227, 0.379, 12.737], [4.077, 7.636, 16.099], [9.019, 4.044, 18.826], [1.201, 5.521, 16.476], [4.194, 0.028, 18.172], [9.016, 7.123, 15.743], [2.972, 7.135, 14.497], [6.39, 1.915, 13.204], [5.214, 2.3, 17.626]]}, "run_times": ["melt and quench of 2 cells with the learned potential PET-MAD, 64 runs (163 atoms): 3,108 to 7,064 s each on 4 vCPUs (AMD EPYC).", "r²SCAN relaxation, 128 runs (163 atoms): 104 to 1,560 s each on 16 vCPUs (AMD EPYC, Intel Xeon).", "HSE06 single point, 4 runs (163 atoms): 369 to 661 s each on 16 vCPUs (AMD EPYC, Intel Xeon)."]}